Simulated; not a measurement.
{"formula": "V3Au2", "space_group": "I4/mmm", "property": "surface energy and work function", "of": {"face": "(0 0 1)", "termination": "Au, with V at 1.60 Å beneath it as cut"}, "method": {"name": "r²SCAN on a slab", "program": "dft", "known_error": "In our r²SCAN tests on four faces of Fe and Ni, work functions were 0.25 to 1.0 eV too low, and Fe's mean surface energy matched measurement; other magnets' are untested."}, "notes": ["The slab was started in the crystal's magnetic order, and no other was tried at the face.", "The surface stress is rough: in our test on one face of a metal, it went from 0.8 to 1.9 N/m with the mesh and the thickness.", "The moments are sizes, for each element's outermost atoms, however deep those lie. Each is within a sphere whose radius is about 0.4 of its atom's shortest bond, so a change in that bond at the face changes the value by that alone.", "The cut breaks 41.3 Au–Au (2.90 Å) bonds per nm², for the two new faces together.", "The slab is bare and stoichiometric. A learned potential (PET-OMat) chose its cut and starting positions, from which r²SCAN relaxed it. A reconstruction may have been missed, and no other thickness was tried.", "The values leave out spin–orbit coupling.", "The remaining notes are on the crystal's structure and ground state.", "r²SCAN can give a metal moments that are too large, or that the real one lacks, and can choose the wrong order."], "structure": {"cell": {"a": 3.114, "c": 15.664}, "sites": [["V", "2a", 0, 0, 0], ["V", "4e", 0, 0, 0.4126], ["Au", "4e", 0, 0, 0.1897]], "relaxed_in": "r²SCAN", "starting_structure": "a calculated one from the Open Quantum Materials Database", "slab": {"atoms": 20, "thickness_A": 15.7, "surface_cell": {"a": 4.4, "b": 4.41, "gamma": 90.0}}}, "values": {"surface_energy_J_per_m2": 1.2, "work_function_eV": 4.39, "tensile_surface_stress_averaged_over_directions_N_per_m": 1.7, "outer_atoms_move_out_from_slab_middle_A": {"Au": 0.01}, "moment_within_spheres_of_topmost_atoms_μB": {"V": 1.75}, "their_moment_within_spheres_in_the_crystal_μB": {"V": 1.48}}, "ground_state": {"method": "r²SCAN", "program": "dft", "energy_above_hull_meV_per_atom": 16, "magnetic_order": "antiferromagnetic"}, "run_times": {"this_property": ["The learned potential PET-OMat, first guess at the structure, which DFT may not use (10 atoms): 9 s on 4 vCPUs (AMD EPYC).", "The learned potential PET-OMat, screening and relaxations of candidate slabs, 3 runs (at most 96 atoms): from 72 s (1 face) to 3.0 min (14 faces) on 16 vCPUs (AMD EPYC), summing to 5.4 min.", "r²SCAN relaxation in a fixed cell, 5 runs (spin-polarised, cell with vacuum): from 88 s (20 atoms, 81 k-points, 5 steps) to 27 min (80 atoms, 18 k-points, 6 steps) on 16 vCPUs (Intel Xeon), summing to 72 min.", "r²SCAN single point, 10 runs (spin-polarised): from 58 s (20 atoms, 169 k-points, cell with vacuum) to 19 min (80 atoms, 36 k-points, cell with vacuum) on 16 vCPUs (Intel Xeon), summing to 64 min.", "Together these used 38 vCPU-hours.", "These runs were for 5 cuts of its faces together."]}}